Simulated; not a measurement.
{"formula": "Ca2CuGa2", "space_group": "C2/m", "property": "electric field gradients and quadrupole couplings", "method": {"name": "r²SCAN", "program": "dft", "known_error": "In our tests on 74 crystals, 83 quadrupole couplings of various elements lay typically 10% from the measured ones, and within 25% four times in five, though small ones can be far off."}, "notes": ["The gradients are for atoms at rest. Vzz is the tensor's principal value of largest size. A coupling is the size of eQVzz/h, for the isotope's tabulated quadrupole moment Q (Stone, IAEA, INDC(NDS)-0833, 2021). A site's number counts its element's sites in the structure's order."], "caution": "Some of these results are doubtful; see the notes after them.", "structure": {"cell": {"a": 10.404, "b": 4.456, "c": 10.82, "beta": 118.61}, "sites": [["Ca", "4i", 0.012, 0, 0.3331], ["Ca", "4i", 0.1972, 0, 0.1123], ["Cu", "4i", 0.2746, 0, 0.6464], ["Ga", "4i", 0.3507, 0, 0.4388], ["Ga", "4i", 0.4983, 0, 0.1168]], "relaxed_in": "r²SCAN", "starting_structure": "a calculated one from the Alexandria database"}, "values": {"sites": {"Ca1": {"Vzz_1e21_V_per_m2": 1.13, "asymmetry": 0.18, "isotope": "43Ca", "quadrupole_coupling_size_MHz": 1.11, "highest_NQR_line_MHz": 0.237}, "Ca2": {"Vzz_1e21_V_per_m2": -0.7, "asymmetry": 0.49, "isotope": "43Ca", "quadrupole_coupling_size_MHz": 0.691, "highest_NQR_line_MHz": 0.144}, "Cu": {"Vzz_1e21_V_per_m2": 2.74, "asymmetry": 0.51, "Vzz_axis": "at 80° to its shortest bond (to Ga)", "isotope": "63Cu", "quadrupole_coupling_size_MHz": 14.6, "highest_NQR_line_MHz": 7.59}, "Ga1": {"Vzz_1e21_V_per_m2": -5.03, "asymmetry": 0.83, "isotope": "69Ga", "quadrupole_coupling_size_MHz": 20.8, "highest_NQR_line_MHz": 11.5}, "Ga2": {"Vzz_1e21_V_per_m2": -3.92, "asymmetry": 0.57, "isotope": "69Ga", "quadrupole_coupling_size_MHz": 16.2, "highest_NQR_line_MHz": 8.54}}}, "ground_state": {"method": "r²SCAN", "program": "dft", "energy_above_hull_meV_per_atom": 20, "magnetic_order": "none"}, "notes_on_the_results": {"notes": ["By Löwdin's projections, Cu's d orbitals hold 9.71 electrons, and dxy + dx²−y² − (dxz + dyz)/2 − dz² is −0.02, with z along the axis of Vzz. These counts move charge from anions to cations, so they compare only between sites with like neighbours, and to about 0.03 electron. A positive imbalance makes Vzz more positive, but uneven p orbitals, which aren't counted, often outweigh it.", "At Ca1, Ca2, Ga1 and Ga2, a coarser mesh of k-points may change the gradient by up to a quarter, or by 0.04 × 10²¹ V/m² where it is small.", "Where the asymmetry is near 1, Vzz's sign and axis say little."]}, "run_times": {"this_property": ["r²SCAN single point with electric field gradients, 2 runs (10 atoms): 23 s (960 k-points) and 56 s (2,160 k-points) on 16 vCPUs (AMD EPYC).", "r²SCAN single point (10 atoms, 450 k-points): 22 s on 16 vCPUs (AMD EPYC).", "Together these used 27 vCPU-minutes."]}}